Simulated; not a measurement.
{"formula": "Ca2Ru2O7", "space_group": "Ima2", "property": "lattice thermal conductivity", "of": {"temperature_K": 300}, "method": {"name": "the phonons' Boltzmann equation with three-phonon, four-phonon and isotope scattering but none by spins, and wave-like tunnelling between branches, on forces from r²SCAN", "program": "The DFT code, phono3py 4.13 and FourPhonon 1.3, with our own scripts for the force constants", "known_error": "In our test of r²SCAN near 300 K on 7 crystals with such strongly damped phonons, it was typically a factor of 1.4 from the measured value, and mostly too low. None of those was a metal or a magnet, or held hydrogen."}, "notes": ["The crystal is taken as perfectly ordered, and any mixing of its elements on one kind of site, as in a solid solution, would usually lower the conductivity, and greatly if their masses differ widely.", "The conductivity is a mean over directions, for the perfect lattice as it is at 0 K, whether or not that survives to this temperature.", "The force constants were fitted to the forces in 36 randomly displaced supercells, with Born charges found by perturbation theory with PBEsol+U, on the crystal as relaxed in that, with a U of 3.5 eV on Ru.", "The forces are those of the antiferromagnetic state that was calculated, at 0 K. Heat that the spins carry is left out, and so is their scattering of phonons. That scattering would lower the lattice's part, above all where the spins are disordered. In our test at 300 K, MnF₂, MnO and MnTe, and NiO and Fe₂O₃ with a U, came out at 0.7 to 1.4 times their measured conductivities, but Cr₂O₃ at 3.4 times.", "The strongest bonds set the cubic forces' share, which says little of a loosely held atom.", "The carriers' medians are weighted by the heat that each mode carries, and that of the free path needn't be the product of the other two. These medians follow whichever modes still carry the heat, so more scattering can raise them.", "Branches are counted from the lowest at each wavevector.", "The phonons' mesh has 250 wavevectors, and a listed mode's share of the heat is that of all its equivalent wavevectors together. The modes nearest Γ also stand for the longer waves that the mesh misses, so their shares, and those of the lowest frequencies, depend on the mesh. The four-phonon rates are sampled at random, so the lifetime and share of a mode that is scattered mostly that way can be far off.", "Tunnelling between branches is in the conductivity, and is left out of the shares of the heat and of the medians.", "The grains' walls are taken to scatter every phonon. The values by axis within one grain have the bulk crystal's tunnelling.", "An element's sites are numbered in the order in which the structure lists them.", "The heat capacity and the diffusivity too are the vibrations' alone.", "Wavevectors q are in the reciprocal axes of the conventional cell. After ≡ comes the shortest equivalent one.", "The remaining notes are on the crystal's structure and ground state.", "r²SCAN can choose the wrong magnetic order, or give one to a crystal that really has none."], "caution": "Some of these results are doubtful; see the notes after them.", "values": {"conductivity_W_per_m_K": 2.1, "conductivity_by_axis_W_per_m_K": {"a": 2.4, "b": 2.0, "c": 2.1}, "isotopically_pure_conductivity_W_per_m_K": 2.1, "conductivity_in_100_nm_grains_W_per_m_K": 1.8, "conductivity_by_axis_within_one_100_nm_grain_W_per_m_K": {"a": 2.0, "b": 1.6, "c": 1.8}, "frequency_below_which_heat_is_carried_in_100_nm_grains_cm-1": {"50%": 71, "90%": 331}, "percent_of_heat_by_the_lowest_three_branches_in_100_nm_grains": 54, "lattice_thermal_diffusivity_mm2_per_s": 0.8, "isochoric_heat_capacity_MJ_per_m3_K": 2.66, "heat_carriers": {"median_free_path_nm": 24, "median_speed_km_per_s": 3.4, "median_lifetime_ps": 5.7, "percent_of_heat_capacity_that_carries_half_the_heat": 0.26}, "frequency_below_which_heat_is_carried_cm-1": {"50%": 51, "90%": 297}, "percent_of_heat_by_frequency_cm-1": {"0 to 50": 50, "50 to 100": 18, "100 to 150": 10, "150 to 200": 6, "200 to 250": 4, "250 to 300": 3, "300 to 350": 3, "350 to 400": 2, "over 400": 4}, "percent_of_heat_by_branch": {"1": 32, "2": 26, "3": 8, "4": 1, "5": 1, "6": 2, "7 to 66": 30}, "modes_that_carry_the_most_heat": [{"branch": 1, "at": "q = (0, 1/5, 0)", "equivalent_wavevectors": 2, "frequency_cm-1": 35, "speed_km_per_s": 3.9, "lifetime_ps": 34, "percent_of_heat": 9.5}, {"branch": 2, "at": "q = (1/5, 0, 0)", "equivalent_wavevectors": 2, "frequency_cm-1": 30, "speed_km_per_s": 4.7, "lifetime_ps": 26, "percent_of_heat": 6.5}, {"branch": 1, "at": "q = (0, 0, 1/5)", "equivalent_wavevectors": 2, "frequency_cm-1": 34, "speed_km_per_s": 3.5, "lifetime_ps": 23, "percent_of_heat": 5.3}, {"branch": 1, "at": "q = (1/5, 1/5, 0)", "equivalent_wavevectors": 4, "frequency_cm-1": 41, "speed_km_per_s": 3.4, "lifetime_ps": 13, "percent_of_heat": 4.2}, {"branch": 2, "at": "q = (1/5, 1/5, 0)", "equivalent_wavevectors": 4, "frequency_cm-1": 46, "speed_km_per_s": 3.9, "lifetime_ps": 9.1, "percent_of_heat": 3.9}, {"branch": 2, "at": "q = (1/5, 0, 1/5)", "equivalent_wavevectors": 4, "frequency_cm-1": 47, "speed_km_per_s": 3.8, "lifetime_ps": 8.9, "percent_of_heat": 3.7}, {"branch": 2, "at": "q = (0, 0, 1/5)", "equivalent_wavevectors": 2, "frequency_cm-1": 41, "speed_km_per_s": 4.0, "lifetime_ps": 12, "percent_of_heat": 3.5}, {"branch": 3, "at": "q = (1/5, 0, 0)", "equivalent_wavevectors": 2, "frequency_cm-1": 47, "speed_km_per_s": 6.7, "lifetime_ps": 6.8, "percent_of_heat": 3.5}], "heat_capacity_weighted_anharmonic_linewidth_percent_of_frequency": 5.4, "cubic_forces_at_classical_thermal_displacements_percent_of_harmonic": 16, "four_phonon_percent_of_heat_carrying_phonons_scattering": 23, "tunnelling_percent_of_conductivity": 34}, "structure": {"cell": {"a": 10.087, "b": 7.385, "c": 7.158}, "sites": [["Ca", "4a", 0, 0, 0], ["Ca", "4b", 0.25, 0.2316, 0.2523], ["Ru", "4a", 0, 0, 0.5037], ["Ru", "4b", 0.25, 0.7497, 0.7536], ["O", "4b", 0.25, 0.6631, 0.5013], ["O", "8c", 0.0949, 0.229, 0.5], ["O", "8c", 0.1173, 0.57, 0.2031], ["O", "8c", 0.1186, 0.5609, 0.7931]], "relaxed_in": "r²SCAN", "starting_structure": "a guess, made by putting other elements into another crystal's structure, and relaxing or resizing it with learned potentials"}, "ground_state": {"method": "r²SCAN", "program": "dft", "energy_above_hull_meV_per_atom": 0, "magnetic_order": "antiferromagnetic"}, "notes_on_the_results": {"notes": ["The conductivity would be 29% higher without four-phonon scattering, and unchanged in the relaxation-time approximation.", "Our own correction for the longest sound waves, which phono3py's mesh samples poorly, gives 14% of the conductivity.", "Tunnelling isn't calculated again for the mean values without four-phonon scattering, with one isotope of each element and in grains, but is held at 0.73 W/(m K).", "By the fitted force constants, the lowest optical mode at Γ is 76 cm⁻¹, with 95% of its kinetic energy on Ca (59% on Ca1 and 35% on Ca2); and the lowest mode of the waves that double the cell, at the zone-boundary point q = (0, 0, 1) ≡ (1, 0, 0), is 40 cm⁻¹, with 54% of its kinetic energy on O (26% on O3 and 12% on O2), 35% on Ru (35% on Ru1) and 11% on Ca. Under 40 cm⁻¹ the fit can be off by tens of cm⁻¹, and can hide a weak instability.", "At 300 K its phonons are strongly damped. Heat then also shifts their frequencies, which is left out, and can change the value by a third or more.", "A separate calculation of its harmonic spectrum, by frozen waves, found no imaginary mode at its own wavevectors.", "The remaining notes are on the crystal's structure and ground state.", "The crystal's relaxation began in space group Imma with 22 atoms in the primitive cell, and didn't keep that symmetry.", "Without a U, the gap in r²SCAN of a compound with moments on an open d shell can be several times too narrow.", "The ground state leaves out spin–orbit coupling, which is strong on Ru, and can change or remove the moments, and with them the order and any gap."]}, "run_times": {"this_property": ["Drawing of randomly displaced supercells: 3 s on 4 vCPUs (AMD EPYC).", "r²SCAN single point, 40 runs (spin-polarised): from 2.5 min (132 atoms, 12 k-points) to 15 min (220 atoms, 20 k-points) on 16 vCPUs (AMD EPYC), summing to 4.6 h.", "PBEsol+U single point (44 atoms, 24 k-points, spin-polarised): 49 s on 4 vCPUs (AMD EPYC).", "PBEsol+U single point, 2 runs (44 atoms, spin-polarised): 57 s (72 k-points) and 94 s (128 k-points) on 16 vCPUs (AMD EPYC).", "PBEsol+U relaxation (44 atoms, 36 k-points, spin-polarised, 6 steps): 86 s on 16 vCPUs (AMD EPYC).", "PBEsol+U single point with band energies, 3 runs (44 atoms, 72 k-points, spin-polarised): from 76 s (bands at 6 k-points) to 2.9 min (bands at 72 k-points) on 16 vCPUs (AMD EPYC), summing to 5.6 min.", "PBEsol+U DFPT permittivity and Born charges with their ground state (44 atoms, 72 k-points, 288-point k-mesh for the field's response in a reduced basis, spin-polarised): 24 min on 32 vCPUs (Intel Xeon).", "phono3py and FourPhonon, phonon Boltzmann transport with three-phonon scattering and randomly sampled four-phonon processes, after a fit of force constants to given forces (22 atoms, 250 three-phonon q-points): 5.8 min on 16 vCPUs (Intel Xeon).", "Together these used 91 vCPU-hours."]}}